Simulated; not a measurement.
{"formula": "LuAgPb", "space_group": "P-62m", "property": "phonon-limited electrical resistivity", "method": {"name": "An attempt at harmonic phonons and their coupling to the electrons by linear response in r²SCAN, without spin–orbit coupling", "program": "dft", "known_error": "In our tests, several metals that have been made had an imaginary phonon in PBEsol, and of the 48 that didn't, three had one in r²SCAN."}, "notes": ["The remaining notes are on the crystal's structure and ground state.", "A real form can lie above another if it is made at high pressure or temperature. DFT can also misrank two forms, as r²SCAN puts rutile above anatase, and hcp Co above bcc."], "caution": "The crystal's structure or ground state is in some doubt; see the notes after the results.", "values": {"resistivity_300K_microohm_cm": null}, "structure": {"cell": {"a": 7.399, "c": 4.48}, "sites": [["Lu", "3f", 0.43, 0, 0], ["Ag", "3g", 0.7536, 0, 0.5], ["Pb", "1a", 0, 0, 0], ["Pb", "2d", "1/3", "2/3", 0.5]], "relaxed_in": "r²SCAN", "starting_structure": "a calculated one from the Materials Project"}, "ground_state": {"method": "r²SCAN", "program": "dft", "energy_above_hull_meV_per_atom": 20, "magnetic_order": "none"}, "notes_on_the_results": {"notes": ["No value is given. In r²SCAN it has an imaginary harmonic phonon, of 1.7i meV at q = (0.5, 0, 0.5) in the reciprocal axes of the cell that is given, which is small enough to be an error of the meshes or the functional. In that phonon, Ag has 44% of the atoms' mean square displacement, Pb 33% and Lu 23%. That displacement is 55% in the plane of a and b and 45% along c. Of the mean square motion between Ag and its nearest neighbours (Pb), nearly all is across the bonds. There were 3 runs, in which the phonons' mesh, the k-points and the Fermi surface's mesh stood for supercells of the following widths. At 13, 27 and 81 Å, some phonons came out imaginary between the calculated wavevectors. At 15, 30 and 104 Å, a calculated phonon was imaginary, at 1.7i meV. At 15, 44 and 104 Å, the same happened. Spin–orbit coupling is left out, which may matter with Pb.", "The remaining notes are on the crystal's structure and ground state.", "The crystal lies 20 meV per atom above another structure of this formula, one built by analogy with a form of HoAgPb, in space group P6_3mc."]}, "run_times": {"this_property": ["r²SCAN single point, 2 runs (9 atoms): 9 s (45 k-points) and 36 s (539 k-points) on 4 vCPUs (Intel Xeon).", "r²SCAN relaxation (9 atoms, 225 k-points, 2 steps): 24 s on 4 vCPUs (Intel Xeon).", "r²SCAN DFPT electron–phonon coupling with its ground state, Boltzmann resistivity and Eliashberg equations, completed despite an imaginary phonon, 3 runs (9 atoms): from 18 min (96 k-points, 12-point q-mesh, 2,592-point fine k- and q-mesh) to 28 min (432 k-points, 16-point q-mesh, 5,488-point fine k- and q-mesh) on 60 vCPUs (Intel Xeon), summing to 67 min.", "Together these used 67 vCPU-hours."]}}